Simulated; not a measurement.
{"property": "migration barrier of a dopant or an impurity", "host": "LaAlO3", "host_structure": "rhombohedral", "guest": "Pt", "defect": "interstitial Pt", "charge": 0, "unpaired_electrons": 0, "choice_of_charge": "A rough first look in r²SCAN tried the charges +2, +1 and 0. This one was taken as the lowest of those over part of the gap. It needn't be the stable one at a given Fermi level.", "definition": "The highest point of the lowest path that was found on which the guest can travel without end in at least one direction, counted from the defect's lowest form (a form is a relaxed local minimum), at a fixed charge and spin. As for diffusion in equilibrium, the path needn't pass through that form, though a guest that starts there has to get out of it first. The guest may take a host atom's site while that atom stays beside it (within 3.3 Å for the lowest form, unless the path has a lower one, and about 4.7 Å on the way, or 0.3 Å more in the larger cell). It leaves out the energy to form the defect, and any trapping at others.", "method": "Plane-wave PAW DFT in our DFT code, on the host's r²SCAN lattice, with the supercell fixed and all atoms free. Forms were relaxed from many starts and joined by climbing-image elastic bands, in r²SCAN at 420 eV, in 80 sites with one mean-value k-point. The search then went on from its low forms and hops in 270 sites with the Γ point. In all it took 129 relaxations and 106 bands in r²SCAN. r²SCAN's barrier is from single points on the deciding structures, at 520 eV with one mean-value k-point. HSE06's adds to each of those the change from r²SCAN to HSE06 in the 80-site cell, where both relaxed the forms and the bands. HSE06 had no search of its own. The barrier has no spin polarisation. Single points at 420 eV, with the searches' k-points, then tested the lowest form and the highest saddle against r²SCAN's triplet and, if that lay under 2.5 eV above, against a start with opposite spins. Warnings about magnetism can come from those. There is no zero-point, thermal, spin–orbit or added dispersion term.", "known_errors": "Against measured barriers of interstitials, r²SCAN missed 13 in covalent semiconductors, mostly silicon, by 0.11 eV on average (at worst 0.75 too low); 5 of H, Li and He in TiO₂, SnO₂ and In₂O₃ by 0.42 eV on average (at worst 1.15 too low); and 10 loosely measured ones, most in nitrides, by 0.43 eV on average (at worst 1.15 too low). HSE06 did about as well. None was of a halogen or in HfO₂, ZrO₂ or Al₂O₃, and a measured barrier can include trapping or be along a harder direction. The search can miss a lower form or path. A second one, with other random starts and twice the effort, moved 3 of 97 barriers by over 0.1 eV. VASP, on the same structures, came within 0.02 eV of 18 r²SCAN barriers of closed-shell defects in hosts with a gap, on average, and 0.11 at worst.", "migration_barrier_eV": {"r2SCAN": 1.2, "HSE06": 1.15}, "r2SCAN_barrier_is_for_travel": "in all three dimensions, to within about 0.05 eV", "directions": {"about": "These are r²SCAN's as relaxed, and those by extent count from form A. Directions and planes are in the conventional cell, and stand for their equivalents, which together may span more dimensions than one path does. All but the lowest had a lighter search, and so are upper bounds.", "r2SCAN_barriers_by_extent_of_travel_eV": {"within the (0 0 1) plane": 1.19, "in all three dimensions": 1.2}}, "path": {"about": "Structures and energies here are r²SCAN's as relaxed, before the final single points, and energies count from form A. A letter stands for all of a form's copies by symmetry, and a hop may be taken either way. Up to five of the lowest forms are listed, with those on the path. Other atoms than those named may lie well off their sites.", "forms": {"A": {"r2SCAN_energy_eV": 0.0, "is": "Pt between the sites. Nearest to the guest are 2 O at 1.97 to 1.99 Å and 1 Al at 2.20 Å."}, "B": {"r2SCAN_energy_eV": 0.0, "is": "Pt between the sites. Nearest to the guest are 2 O at 1.94 to 2.00 Å and 1 Al at 2.20 Å."}, "C": {"r2SCAN_energy_eV": 0.02, "is": "Pt between the sites. Nearest to the guest are 2 O at 1.97 to 1.99 Å and 1 Al at 2.20 Å."}, "D": {"r2SCAN_energy_eV": 0.32, "is": "Pt between the sites. Nearest to the guest are 2 O at 2.01 to 2.02 Å and 2 La at 2.49 to 2.50 Å."}, "E": {"r2SCAN_energy_eV": 0.35, "is": "Pt between the sites. Nearest to the guest are 2 O at 1.96 to 2.08 Å."}}, "hops": [{"hop": 1, "between": ["C", "A"], "largest_moves": "O by 0.5 Å, O by 0.4 Å, O by 0.4 Å, O by 0.4 Å, O by 0.4 Å and O by 0.4 Å", "r2SCAN_energies_along_it_eV": [0.02, 0.04, 0.05, 0.04, 0.0]}, {"hop": 2, "between": ["C", "E"], "largest_moves": "Pt by 0.8 Å", "r2SCAN_energies_along_it_eV": [0.02, 0.07, 0.08, 0.51, 0.35]}, {"hop": 3, "between": ["B", "E"], "largest_moves": "Pt by 0.9 Å", "r2SCAN_energies_along_it_eV": [0.0, 0.02, 0.04, 0.1, 0.26, 0.54, 0.39, 0.35, 0.35]}, {"hop": 4, "between": ["D", "B"], "largest_moves": "Pt by 1.1 Å", "r2SCAN_energies_along_it_eV": [0.32, 0.3, 0.5, 0.08, 0.0]}, {"hop": 5, "between": ["A", "C"], "largest_moves": "Pt by 1.6 Å", "r2SCAN_energies_along_it_eV": [0.0, 0.0, 0.45, 1.19, 0.13, 0.03, 0.02], "is_the_highest": true, "its_moments_or_occupations_change_on_the_way": true}], "a_sequence_of_hops_that_repeats": [1, 2, 3, 4, 4, 3, 2, 5, 1, 5, 1, 5], "at_the_highest_saddle": "Nearest to the guest are 3 O at 2.00 to 2.15 Å, 1 Al at 2.18 Å and 1 La at 2.37 Å."}, "r2SCAN_as_relaxed_by_sites_in_the_supercell_eV": {"80": 1.2, "270": 1.19, "80, for the larger cell's form and saddle": 1.28}, "structures": {"about": "The cells are the host's r²SCAN ones. The atoms are those within 4.5 Å of the guest, in Å from it, as r²SCAN relaxed them. The saddle needn't lie beside the lowest form.", "space_group": "R-3c (167)", "conventional_cell_ang": [[5.368, 0.0, 0.0], [-2.684, 4.649, 0.0], [0.0, 0.0, 13.11]], "supercell_ang": [[-8.052, -4.649, 13.11], [-8.052, 4.649, -13.11], [0.0, -9.297, -13.11]], "lowest_form": ["Pt 0.00 0.00 0.00", "O 0.46 -1.17 1.52", "O 0.40 1.23 -1.51", "Al 2.19 0.08 -0.08", "La -1.29 -1.74 -1.38", "La -1.28 1.87 1.24", "O 1.93 1.49 1.21", "O 1.94 -1.34 -1.36", "O -2.43 -0.84 0.98", "O -2.46 0.99 -1.12", "Al -1.14 -1.56 2.23", "Al -1.14 1.67 -2.33", "O -1.13 0.15 3.14", "O 3.18 -0.88 0.92", "O -1.14 -0.03 -3.25", "O 3.14 1.07 -1.10", "O -1.15 -3.19 1.21", "La 1.62 0.06 3.25", "La 1.68 -3.10 1.03", "Al -3.72 0.06 -0.06", "La 1.60 0.10 -3.36", "O -1.15 3.32 -1.33", "La 1.66 3.22 -1.16", "O 0.28 -3.65 -1.07", "O 0.30 3.80 0.93", "O 0.28 2.46 3.25", "Al 1.67 -3.01 -2.25", "O 0.31 -2.31 -3.40", "Al 1.67 3.15 2.12", "O -3.76 -1.42 -1.33", "O -3.77 1.55 1.20", "O 0.07 -2.34 3.55", "O 0.15 2.40 -3.60"], "highest_saddle": ["Pt 0.00 0.00 0.00", "O 0.05 -0.32 1.98", "O 1.60 -0.68 -1.22", "O -0.11 2.00 -0.78", "Al 1.78 1.14 0.53", "La -1.92 -1.00 -0.95", "La 1.20 -2.36 1.44", "La -1.47 2.32 1.39", "O 2.80 0.00 1.30", "O -0.22 -2.99 -0.78", "O -2.81 -0.08 1.34", "O 1.28 2.29 1.68", "Al -1.56 -0.83 2.61", "Al 1.22 -2.35 -1.92", "O -1.55 -2.44 1.57", "O -1.51 0.69 -2.85", "La 1.17 0.83 -2.97", "O 2.64 1.89 -0.71", "O -2.87 1.65 -0.74", "Al -1.52 2.37 -1.91", "O -0.11 -1.62 -3.09", "O -1.56 0.86 3.54", "La 1.21 0.79 3.73", "O 2.47 -3.08 -0.67", "La 3.97 -0.80 -0.80", "Al -1.48 -3.89 0.34", "La 1.22 4.00 -0.80", "Al -4.18 0.79 0.35", "O -0.37 -1.65 3.93", "O -0.17 3.04 -3.09", "O -2.99 -3.13 -0.67", "Al -1.48 -0.76 -4.08", "O -4.28 -0.71 -0.92", "O -1.59 4.05 -0.96", "O 2.64 -1.84 -3.13"]}, "warnings_in_any_run_including_those_set_aside": {"cutoff_below_recommended": "The cutoff of 420 eV is below the recommended 500 eV.", "changed_orbitals": "An atom's p, d or f electrons moved to other orbitals or atoms between two SCF runs.", "changed_spin": "The magnetic moment of an atom or the cell changed by 0.1 Bohr magnetons between two SCF runs.", "neb_end_point": "The last end point is at least 0.025 eV higher than another geometry on the same side of the energy maximum, so the barrier from this end point is underestimated.", "neb_electronic_states": "The barrier may be based on energies from two different electronic states."}, "run_times": ["a first look at one charge, with several r²SCAN relaxations side by side, in our DFT code (81 atoms): 367 s on 16 vCPUs (AMD EPYC).", "a stretch of the search, which is many r²SCAN relaxations and elastic bands, in our DFT code, 4 runs (81 to 271 atoms): 2,250 to 7,346 s each on 16 vCPUs (AMD EPYC).", "r²SCAN single point, in our DFT code, 2 runs (81 atoms): 15 to 20 s each on 16 vCPUs (AMD EPYC).", "r²SCAN single point, at the higher cutoff and on the finer mesh, in our DFT code, 5 runs (271 atoms): 76 to 111 s each on 16 vCPUs (AMD EPYC).", "relaxations in r²SCAN and then in HSE06, in our DFT code, 2 runs (81 atoms): 93 to 109 s each on 16 vCPUs (AMD EPYC).", "elastic bands in r²SCAN and then in HSE06, with their ends' relaxations, in our DFT code, 3 runs (81 atoms): 354 to 504 s each on 16 vCPUs (AMD EPYC).", "HSE06 single point, in our DFT code (81 atoms): 50 s on 16 vCPUs (AMD EPYC).", "r²SCAN single points that test a closed shell against spin-polarised states, in our DFT code, 3 runs (81 to 271 atoms): 49 to 250 s each on 16 vCPUs (AMD EPYC)."]}